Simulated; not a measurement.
{"formula": "CaPt2Zn2", "space_group": "I4/mmm", "property": "Bader charges", "method": {"name": "r²SCAN, with Bader's analysis of the density", "program": "our DFT code", "known_error": "In our tests on over 100 crystals, our DFT code's and VASP's mean charges of an element differed by 0.01 e in the median, and by about 0.3 e at most, in perchlorates, where our DFT code's match a calculation with all the electrons."}, "notes": ["Sites are numbered by element in the order of the structure's list, and are given only where an element's atoms differ by 0.05 e or more.", "A Bader charge is not an oxidation state: in a salt it's usually smaller, and in an alloy it also counts how the atoms share the space.", "Our own script averages the atoms' charges, and gives any maximum of the density on a bond between two like atoms of a non-metal or metalloid to those atoms.", "Electrons between the atoms, as in an electride, count as an atom's unless the density has a maximum there.", "The values leave out spin–orbit coupling."], "structure": {"cell": {"a": 4.109, "c": 21.734}, "sites": [["Ca", "4e", 0, 0, 0.1306], ["Pt", "4d", 0, 0.5, 0.25], ["Pt", "4e", 0, 0, 0.4316], ["Zn", "4c", 0, 0.5, 0], ["Zn", "4e", 0, 0, 0.3182]], "relaxed_in": "r²SCAN", "starting_structure": "a calculated one from the Alexandria database"}, "values": {"mean_charges_e": {"Ca": 1.47, "Pt": -1.06, "Zn": 0.33}, "charges_of_unlike_sites_e": {"Pt1": -0.81, "Pt2": -1.31, "Zn1": 0.37, "Zn2": 0.28}, "mean_basin_volumes_Å3": {"Ca": 13.6, "Pt": 24.7, "Zn": 14.4}}, "ground_state": {"method": "r²SCAN", "program": "our DFT code", "energy_above_hull_meV_per_atom": 38, "magnetic_order": "none"}, "run_times": {"this_property": ["Our DFT code, r²SCAN single point with Bader charges (10 atoms, 576 k-points): 25 s on 4 vCPUs (AMD EPYC)."]}}